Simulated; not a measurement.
{"material": "amorphous Lu₀.₇Zr₀.₃O₁.₆₅ on monolayer MoSe₂", "family": "amorphous insulators on monolayer channels", "design": {"channel": "MoSe2", "host": "Lu", "guest": "Zr", "share": 0.3, "nitrogen": 0}, "what": "one periodic stack of amorphous Lu₀.₇Zr₀.₃O₁.₆₅ and monolayer MoSe₂, with two interfaces", "formula": "Lu30Mo12Zr13H8O75Se24", "method": "A stack is periodic, with one perfect trigonal prismatic sheet of 12 formula units between the two faces of a film of the insulator. The film was melted and quenched alone by the learned potential PET-MAD, with every mass set to 25 u, and four hydrogens on each face, which extra anions balance (two H₂O in an oxide). Restraints kept it within 21 Å, the anions apart, and each hydrogen on an anion near its face. That potential, with D3's dispersion, laid the sheet on the film and set the stack's height. Then r²SCAN+rVV10 relaxed its atoms for up to about eight steps at Γ, and r²SCAN at one other k-point lined up the sheet and the film's middle by the potentials at their atoms. The insulator's edges are medians over 6 cells of the glass alone, which PET-MAD quenched and r²SCAN relaxed. They are from PBE0 with 1/ε∞ of exact exchange, in one snapshot of PET-MAD's zero-point and 300 K vibrations. The sheet is cut from the 2H crystal, as r²SCAN+rVV10 relaxes that. Its edges are the free sheet's in HSE06, each moved as spin–orbit coupling moves r²SCAN's. The code is our DFT code, but for the crystal, the spin–orbit shifts and the glass's ε∞, which are VASP's.", "check_against_measurements": {"summary": "This method failed its check, against 20 barriers for holes by photoemission on MoS₂ and WS₂ of one or more layers. A change of insulator was 1.31 eV off (root mean square), where 0.5 was allowed and predicting no change gives 1.28. The values were 1.0 eV off, and the worst, one each of TiO₂ and ZnO, 2.5 eV. Three changes of channel on silica were 0.95 eV off, against 0.57. Six conduction edges by internal photoemission were from 0.4 eV too low to 1.4 eV too high. These figures are from before hydrogen was tethered to the anions in the melt. The channel's gap, which the barrier for electrons subtracts, is unchecked, as are the density, the permittivity and the bonds.", "properties": {}}, "caveats": ["The barriers rest on the dipoles of the film's faces, which the potential and the assumed amount of hydrogen set, and the standard errors leave that out. The potential feels no long-range field, and nothing keeps a film unpolarised. So a stack's barriers are for the film's middle, between faces whose own can differ by 2 eV. An insulator that is grown on a sheet may meet it quite differently, and its screening of the sheet's gap isn't included.", "A stack has a gap if r²SCAN gives it over 0.3 eV at its one k-point. The others are averaged in, and the mean is unsound if they are the majority.", "By our own rule, a cell is partly crystallised if its cations' strongest Bragg peak is over half a perfect crystal's. Glassy ones have 0.15 to 0.4 of it, and some lie between.", "The hybrid's gaps of these glasses can miss those of real films by about 2 eV either way. Silica's is 9.9 eV against a measured 8.9 (Afanas'ev and Stesmans, 2000).", "The quick quench leaves defects in some films, such as molecules of water, or silicon with under four anions."], "this_stack": {"electron_barrier_ev": 2.428, "hole_barrier_ev": 1.597, "r2scan_gap_at_one_k_point_ev": 1.74}, "mean_of_all_stacks": {"electron_barrier_ev": 2.535, "hole_barrier_ev": 1.491, "percent_with_a_gap": 100.0}, "partly_crystallised": false, "strongest_bragg_peak_of_the_cations": 0.293, "closest_pair_across_without_hydrogen": {"atoms": "Se–O", "angstrom": 3.02}, "hydrogens_on_no_anion": 0, "quench_ps": 15.0, "structure_from_learned_potential": {"lattice_angstrom": [[11.46, 0.0, 0.0], [-5.73, 9.924, 0.0], [0.0, 0.0, 24.961]], "sites_fractional": [["Mo", 0.1779, 0.6817, 0.071], ["Se", 0.8462, 0.3494, 0.0025], ["Se", 0.8437, 0.3494, 0.1341], ["Mo", 0.3434, 0.0132, 0.0707], ["Se", 0.0127, 0.6827, 0.0037], ["Se", 0.0087, 0.6805, 0.1363], ["Mo", 0.1789, 0.1824, 0.0705], ["Se", 0.8444, 0.8481, 0.0037], ["Se", 0.8442, 0.8495, 0.1356], ["Mo", 0.3443, 0.5144, 0.071], ["Se", 0.0123, 0.1818, 0.0036], ["Se", 0.0112, 0.1813, 0.1357], ["Mo", 0.5114, 0.8489, 0.0709], ["Se", 0.179, 0.516, 0.0044], ["Se", 0.1763, 0.5138, 0.1369], ["Mo", 0.5105, 0.3497, 0.0697], ["Se", 0.1776, 0.0151, 0.0047], ["Se", 0.1768, 0.0143, 0.1365], ["Mo", 0.6773, 0.6824, 0.0702], ["Se", 0.3438, 0.3488, 0.0039], ["Se", 0.3453, 0.3482, 0.1372], ["Mo", 0.8441, 0.0152, 0.0697], ["Se", 0.51, 0.6817, 0.0045], ["Se", 0.5113, 0.682, 0.1371], ["Mo", 0.6805, 0.1808, 0.0684], ["Se", 0.3442, 0.8474, 0.0048], ["Se", 0.3441, 0.848, 0.1373], ["Mo", 0.8441, 0.5157, 0.0691], ["Se", 0.5101, 0.1811, 0.0039], ["Se", 0.5161, 0.1836, 0.1338], ["Mo", 0.0108, 0.8483, 0.0702], ["Se", 0.6768, 0.5157, 0.0031], ["Se", 0.6776, 0.5153, 0.1358], ["Mo", 0.0116, 0.3482, 0.0696], ["Se", 0.677, 0.0124, 0.003], ["Se", 0.6792, 0.0168, 0.1365], ["Lu", 0.1318, 0.642, 0.7546], ["O", 0.9591, 0.4413, 0.4553], ["O", 0.3297, 0.0468, 0.356], ["Lu", 0.7227, 0.673, 0.4818], ["Lu", 0.266, 0.4291, 0.5707], ["O", 0.6495, 0.1006, 0.7029], ["Lu", 0.3505, 0.6124, 0.3203], ["O", 0.8982, 0.259, 0.2449], ["Zr", 0.262, 0.9322, 0.8213], ["Zr", 0.2333, 0.894, 0.6314], ["Zr", 0.4976, 0.7422, 0.5415], ["Lu", 0.6063, 0.57, 0.6031], ["O", 0.1666, 0.0357, 0.4521], ["O", 0.2227, 0.5415, 0.7166], ["O", 0.4034, 0.3063, 0.406], ["O", 0.7321, 0.199, 0.4879], ["Lu", 0.1818, 0.3405, 0.7044], ["O", 0.9317, 0.2831, 0.3505], ["Lu", 0.9595, 0.4469, 0.2915], ["O", 0.0546, 0.1952, 0.4228], ["O", 0.3878, 0.1646, 0.2422], ["O", 0.5489, 0.3613, 0.5966], ["O", 0.6174, 0.9461, 0.5402], ["O", 0.8556, 0.1095, 0.6287], ["Lu", 0.8731, 0.9499, 0.5954], ["O", 0.6489, 0.1983, 0.5841], ["O", 0.3812, 0.8129, 0.5879], ["Lu", 0.9904, 0.8512, 0.734], ["O", 0.3939, 0.1042, 0.6494], ["Lu", 0.8461, 0.2166, 0.5617], ["O", 0.7685, 0.7541, 0.2579], ["O", 0.2487, 0.2882, 0.6292], ["Lu", 0.3037, 0.1297, 0.7246], ["O", 0.625, 0.1204, 0.2899], ["O", 0.932, 0.4724, 0.7794], ["O", 0.9972, 0.6767, 0.7], ["Lu", 0.7131, 0.9748, 0.4633], ["O", 0.8065, 0.4195, 0.6692], ["Zr", 0.9469, 0.6003, 0.4261], ["O", 0.4103, 0.0526, 0.771], ["O", 0.7546, 0.6325, 0.6643], ["O", 0.8006, 0.8652, 0.4295], ["O", 0.0615, 0.7516, 0.8097], ["O", 0.7681, 0.573, 0.5593], ["O", 0.878, 0.0641, 0.5205], ["O", 0.3133, 0.998, 0.8944], ["Lu", 0.3444, 0.2396, 0.315], ["Lu", 0.4932, 0.03, 0.5372], ["Zr", 0.3718, 0.1318, 0.4382], ["O", 0.577, 0.3619, 0.7282], ["O", 0.5937, 0.2259, 0.3998], ["Zr", 0.3302, 0.6713, 0.6545], ["Zr", 0.1395, 0.3369, 0.3557], ["Lu", 0.7066, 0.7586, 0.3554], ["Zr", 0.8931, 0.5853, 0.6241], ["O", 0.7303, 0.4719, 0.4615], ["O", 0.6905, 0.9348, 0.765], ["O", 0.0457, 0.8699, 0.3252], ["Lu", 0.5126, 0.0273, 0.3611], ["Zr", 0.8174, 0.0809, 0.7096], ["O", 0.1525, 0.0004, 0.7807], ["O", 0.3676, 0.8113, 0.3483], ["Lu", 0.0116, 0.0005, 0.377], ["O", 0.8056, 0.4672, 0.2511], ["Lu", 0.306, 0.7292, 0.4361], ["O", 0.0593, 0.01, 0.5545], ["O", 0.063, 0.319, 0.5346], ["O", 0.809, 0.6453, 0.3592], ["O", 0.5181, 0.7806, 0.4594], ["O", 0.1295, 0.17, 0.3256], ["O", 0.8466, 0.9577, 0.3251], ["O", 0.2815, 0.2921, 0.5126], ["O", 0.5561, 0.3631, 0.3039], ["O", 0.4112, 0.9681, 0.4515], ["O", 0.1188, 0.6947, 0.3828], ["O", 0.2911, 0.991, 0.5578], ["Zr", 0.6817, 0.3671, 0.5344], ["O", 0.1693, 0.5259, 0.6098], ["Lu", 0.6333, 0.4357, 0.3801], ["O", 0.3345, 0.4192, 0.324], ["O", 0.2895, 0.8113, 0.6913], ["O", 0.3202, 0.311, 0.7421], ["Lu", 0.8854, 0.6694, 0.2802], ["Lu", 0.3446, 0.2003, 0.5807], ["O", 0.0691, 0.7433, 0.5895], ["Lu", 0.6799, 0.7632, 0.7297], ["Lu", 0.7884, 0.5216, 0.7399], ["O", 0.5831, 0.5879, 0.4103], ["O", 0.7991, 0.7, 0.7721], ["Lu", 0.8024, 0.1059, 0.3057], ["Lu", 0.6187, 0.2784, 0.2478], ["O", 0.8527, 0.9143, 0.6888], ["Zr", 0.796, 0.2789, 0.4132], ["O", 0.8402, 0.4454, 0.3658], ["O", 0.4828, 0.2124, 0.5075], ["O", 0.301, 0.5879, 0.5076], ["O", 0.9845, 0.2268, 0.7354], ["Lu", 0.6096, 0.2413, 0.6643], ["Zr", 0.1904, 0.8265, 0.3252], ["Lu", 0.4919, 0.9182, 0.7454], ["O", 0.9296, 0.7407, 0.468], ["O", 0.1367, 0.9662, 0.672], ["O", 0.3111, 0.7932, 0.7988], ["Lu", 0.0854, 0.5292, 0.5302], ["O", 0.7028, 0.7748, 0.5603], ["O", 0.0819, 0.6804, 0.2736], ["O", 0.5002, 0.7542, 0.7006], ["O", 0.1523, 0.476, 0.2988], ["O", 0.1368, 0.7036, 0.4835], ["O", 0.4382, 0.6048, 0.6098], ["O", 0.7111, 0.0708, 0.3888], ["O", 0.8826, 0.4325, 0.5654], ["Lu", 0.3946, 0.4755, 0.4498], ["Zr", 0.0786, 0.159, 0.4989], ["Lu", 0.1045, 0.8658, 0.5124], ["O", 0.5177, 0.5539, 0.5196], ["O", 0.272, 0.5328, 0.4001], ["O", 0.5528, 0.7401, 0.2965], ["H", 0.3278, 0.1068, 0.2148], ["H", 0.6063, 0.7343, 0.2671], ["H", 0.8179, 0.851, 0.2639], ["H", 0.9448, 0.2598, 0.2127], ["H", 0.9224, 0.385, 0.7725], ["H", 0.3733, 0.0625, 0.9199], ["H", 0.978, 0.7228, 0.8283], ["H", 0.4947, 0.3658, 0.7379]]}, "structure_after_r2scan": {"lattice_angstrom": [[11.46, 0.0, 0.0], [-5.73, 9.924, 0.0], [0.0, 0.0, 24.961]], "sites_fractional": [["Mo", 0.2208, 0.7642, 0.0669], ["Se", 0.889, 0.4318, 0.9991], ["Se", 0.8885, 0.431, 0.1325], ["Mo", 0.3872, 0.0966, 0.0673], ["Se", 0.0545, 0.765, 0.0002], ["Se", 0.0529, 0.7631, 0.1337], ["Mo", 0.2218, 0.2656, 0.0674], ["Se", 0.8878, 0.9304, 1.0], ["Se", 0.8866, 0.9313, 0.1335], ["Mo", 0.3879, 0.5976, 0.067], ["Se", 0.0555, 0.2645, 0.0], ["Se", 0.0537, 0.2646, 0.1331], ["Mo", 0.5535, 0.9301, 0.0665], ["Se", 0.2222, 0.5987, 0.0001], ["Se", 0.2207, 0.5973, 0.1335], ["Mo", 0.5547, 0.4318, 0.0664], ["Se", 0.2201, 0.0981, 0.0014], ["Se", 0.2196, 0.0976, 0.1333], ["Mo", 0.7214, 0.7643, 0.0669], ["Se", 0.3874, 0.431, 0.0003], ["Se", 0.3891, 0.432, 0.1339], ["Mo", 0.8876, 0.0972, 0.0662], ["Se", 0.5542, 0.7637, 0.0002], ["Se", 0.5551, 0.7644, 0.1337], ["Mo", 0.7231, 0.2644, 0.0654], ["Se", 0.3868, 0.9309, 0.0002], ["Se", 0.3874, 0.9294, 0.1337], ["Mo", 0.8871, 0.5969, 0.0663], ["Se", 0.5532, 0.2632, 1.0], ["Se", 0.5588, 0.266, 0.1322], ["Mo", 0.0531, 0.9306, 0.0672], ["Se", 0.7209, 0.5978, 0.9998], ["Se", 0.7208, 0.5969, 0.1331], ["Mo", 0.0549, 0.4317, 0.0661], ["Se", 0.7207, 0.096, 0.9994], ["Se", 0.7203, 0.0968, 0.1326], ["Lu", 0.1131, 0.6367, 0.758], ["O", 0.9532, 0.4039, 0.4633], ["O", 0.3277, 0.0133, 0.3543], ["Lu", 0.7213, 0.6438, 0.4897], ["Lu", 0.2712, 0.4018, 0.5765], ["O", 0.6228, 0.0778, 0.699], ["Lu", 0.3454, 0.5782, 0.3169], ["O", 0.8665, 0.2481, 0.2483], ["Zr", 0.2299, 0.943, 0.812], ["Zr", 0.1884, 0.8545, 0.6348], ["Zr", 0.4968, 0.7127, 0.5466], ["Lu", 0.6029, 0.542, 0.6112], ["O", 0.1669, 0.0008, 0.4482], ["O", 0.2036, 0.5378, 0.7224], ["O", 0.3965, 0.2786, 0.4059], ["O", 0.7214, 0.1633, 0.4915], ["Lu", 0.1384, 0.3385, 0.6982], ["O", 0.93, 0.2631, 0.3549], ["Lu", 0.9597, 0.4411, 0.3006], ["O", 0.0516, 0.17, 0.4237], ["O", 0.4029, 0.1422, 0.2391], ["O", 0.5246, 0.3262, 0.5964], ["O", 0.6126, 0.917, 0.5449], ["O", 0.8607, 0.0873, 0.6342], ["Lu", 0.8885, 0.9289, 0.6014], ["O", 0.6309, 0.1641, 0.5871], ["O", 0.3743, 0.772, 0.5883], ["Lu", 0.9482, 0.8157, 0.7252], ["O", 0.3502, 0.069, 0.6505], ["Lu", 0.8337, 0.1836, 0.5666], ["O", 0.7881, 0.7578, 0.2357], ["O", 0.2294, 0.2434, 0.6328], ["Lu", 0.2718, 0.1448, 0.7132], ["O", 0.6219, 0.0833, 0.2928], ["O", 0.9052, 0.4689, 0.7779], ["O", 0.0113, 0.6716, 0.6926], ["Lu", 0.71, 0.9472, 0.4683], ["O", 0.7704, 0.3893, 0.6731], ["Zr", 0.949, 0.5619, 0.4333], ["O", 0.3827, 0.06, 0.7644], ["O", 0.7699, 0.6216, 0.6663], ["O", 0.8033, 0.8409, 0.4356], ["O", 0.032, 0.7532, 0.804], ["O", 0.7555, 0.5347, 0.5634], ["O", 0.8744, 0.0364, 0.5261], ["O", 0.2713, 0.0208, 0.8849], ["Lu", 0.3411, 0.2049, 0.3124], ["Lu", 0.4779, 0.9895, 0.5388], ["Zr", 0.3719, 0.1041, 0.4353], ["O", 0.5301, 0.3529, 0.7192], ["O", 0.5852, 0.1918, 0.4023], ["Zr", 0.3267, 0.6565, 0.659], ["Zr", 0.1376, 0.3064, 0.3555], ["Lu", 0.6873, 0.7326, 0.3647], ["Zr", 0.886, 0.5506, 0.6262], ["O", 0.7234, 0.4333, 0.4651], ["O", 0.662, 0.9417, 0.7766], ["O", 0.035, 0.8312, 0.3345], ["Lu", 0.5083, 0.9921, 0.3624], ["Zr", 0.7916, 0.0665, 0.7123], ["O", 0.1183, 0.9902, 0.7604], ["O", 0.3628, 0.7743, 0.3507], ["Lu", 0.0024, 0.9692, 0.3807], ["O", 0.8068, 0.4569, 0.2551], ["Lu", 0.3069, 0.6936, 0.4376], ["O", 0.0732, 0.9973, 0.5496], ["O", 0.0584, 0.2941, 0.5414], ["O", 0.7685, 0.6141, 0.346], ["O", 0.5174, 0.7505, 0.4631], ["O", 0.1211, 0.1357, 0.3263], ["O", 0.8347, 0.9232, 0.3278], ["O", 0.2756, 0.2699, 0.5136], ["O", 0.5526, 0.3193, 0.308], ["O", 0.4025, 0.931, 0.4528], ["O", 0.104, 0.6362, 0.3796], ["O", 0.2756, 0.943, 0.5619], ["Zr", 0.6652, 0.3304, 0.5374], ["O", 0.166, 0.483, 0.6205], ["Lu", 0.6297, 0.4127, 0.3814], ["O", 0.3289, 0.385, 0.3197], ["O", 0.2823, 0.8022, 0.6903], ["O", 0.2792, 0.3166, 0.7402], ["Lu", 0.8811, 0.6644, 0.276], ["Lu", 0.3146, 0.1519, 0.5764], ["O", 0.0621, 0.6913, 0.5846], ["Lu", 0.6492, 0.764, 0.7524], ["Lu", 0.7427, 0.4935, 0.7403], ["O", 0.5838, 0.5597, 0.42], ["O", 0.7675, 0.6739, 0.7742], ["Lu", 0.8046, 0.0848, 0.3099], ["Lu", 0.6339, 0.2543, 0.2516], ["O", 0.8097, 0.8902, 0.702], ["Zr", 0.7853, 0.248, 0.4182], ["O", 0.833, 0.4229, 0.3726], ["O", 0.4665, 0.1734, 0.5088], ["O", 0.2961, 0.556, 0.5117], ["O", 0.9479, 0.229, 0.7358], ["Lu", 0.572, 0.2124, 0.6625], ["Zr", 0.1816, 0.7903, 0.3298], ["Lu", 0.463, 0.9165, 0.747], ["O", 0.9237, 0.7034, 0.4701], ["O", 0.0537, 0.9126, 0.6504], ["O", 0.2849, 0.8035, 0.8001], ["Lu", 0.0847, 0.5057, 0.5385], ["O", 0.7079, 0.7499, 0.5669], ["O", 0.0807, 0.6653, 0.2721], ["O", 0.481, 0.7436, 0.7115], ["O", 0.144, 0.4423, 0.2976], ["O", 0.134, 0.6693, 0.4818], ["O", 0.4373, 0.5814, 0.6194], ["O", 0.7094, 0.0421, 0.3924], ["O", 0.8743, 0.3969, 0.5715], ["Lu", 0.391, 0.4458, 0.4551], ["Zr", 0.0708, 0.1434, 0.5007], ["Lu", 0.1063, 0.8394, 0.5078], ["O", 0.5114, 0.5279, 0.5277], ["O", 0.2759, 0.5005, 0.3995], ["O", 0.5526, 0.6975, 0.2951], ["H", 0.3531, 0.0714, 0.2137], ["H", 0.6131, 0.7058, 0.2657], ["H", 0.8186, 0.843, 0.2541], ["H", 0.9259, 0.264, 0.2184], ["H", 0.899, 0.3825, 0.7703], ["H", 0.3453, 0.1001, 0.9003], ["H", 0.9458, 0.7174, 0.8215], ["H", 0.4552, 0.3653, 0.7331]]}, "definitions": "The barrier for holes is the channel's valence edge less the insulator's, and that for electrons is the insulator's conduction edge less the channel's. By our own rule, the glass's valence edge passes over one filled level for every 20 anions, which in oxides usually puts it 0.2 to 0.7 eV under the highest, and with nitrogen can put it further. Its conduction edge passes over up to as many empty levels that are spread over fewer than ten atoms.", "run_times": ["r²SCAN and HSE06 on the channel in our DFT code, 2 runs (3 to 12 atoms): 10 to 58 s each on 16 vCPUs (AMD EPYC).", "melt, quench and vibrations of the glass with PET-MAD, 6 runs (98 atoms): 1,719 to 1,880 s each on 4 vCPUs (AMD EPYC).", "r²SCAN relaxation of the glass in our DFT code, 6 runs (98 atoms): 248 to 1,108 s each on 16 vCPUs (AMD EPYC, Intel Xeon).", "levels of the glass in our DFT code, once with HSE06 and twice with dielectric-dependent PBE0, 6 runs (98 atoms): 368 to 1,515 s each on 16 vCPUs (AMD EPYC, Intel Xeon).", "melt and quench of the film with PET-MAD, 16 runs (126 atoms): 690 to 2,438 s each on 4 vCPUs (AMD EPYC, Intel Xeon).", "relaxation of the sheet on the film with PET-MAD and D3, 16 runs (162 atoms): 338 to 727 s each on 4 vCPUs (AMD EPYC).", "r²SCAN+rVV10 relaxation of the stack in our DFT code, 16 runs (162 atoms): 112 to 568 s each on 16 vCPUs (AMD EPYC, Intel Xeon)."]}